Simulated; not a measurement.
{"formula": "Zn3BeSe4", "space_group": "I-42m", "property": "surface energy and band edges", "of": {"face": "(1 1 0)", "terminations": ["Se, with 2 Zn at 0.12 Å beneath it as cut", "ZnBeSe2, with Se at 1.84 Å beneath it as cut"]}, "method": {"name": "r²SCAN on a slab, with HSE06 for the band edges that are marked so", "program": "dft", "known_error": "In our tests on ten faces, ionisation energies were on average 0.4 eV off in HSE06 and 0.8 in r²SCAN, and up to 1.1 and 1.7 too low (MgO), and seven faces' affinities 0.3 and 0.4 eV off on average, and up to 0.9 and 1.2; the surface energy is untested."}, "notes": ["The cut breaks 6.9 Zn–Se (2.44 to 2.46 Å) and 2.3 Be–Se (2.25 Å) bonds per nm², for the two new faces together.", "The slab's two sides differ, so its energy and stress are their means, and any pair of numbers is in the order of the terminations.", "The slab is bare and stoichiometric. A learned potential (PET-OMat) chose its cut and starting positions, from which r²SCAN relaxed it, with its middle held. A reconstruction may have been missed.", "The remaining notes are on the crystal's structure and ground state.", "The gap in r²SCAN is typically 20 to 30% too narrow, by our tests."], "values": {"mean_surface_energy_J_per_m2": 0.45, "ionisation_energy_eV": [5.96, 6.05], "electron_affinity_eV": [3.49, 3.58], "ionisation_energy_hse06_eV": [6.28, 6.39], "electron_affinity_hse06_eV": [3.3, 3.4], "mean_tensile_surface_stress_averaged_over_directions_N_per_m": 0.4, "outer_atoms_move_out_from_slab_middle_A": [{"Se": 0.13}, {"Zn": -0.45, "Be": -0.47, "Se": 0.17}]}, "structure": {"cell": {"a": 5.542, "c": 11.049}, "sites": [["Zn", "2a", 0, 0, 0], ["Zn", "4d", 0, 0.5, 0.25], ["Be", "2b", 0, 0, 0.5], ["Se", "8i", 0.2342, 0.2342, 0.3815]], "relaxed_in": "r²SCAN", "starting_structure": "a calculated one from the Alexandria database", "slab": {"atoms": 40, "thickness_A": 19.6, "surface_cell": {"a": 6.77, "b": 6.77, "gamma": 109.3}}}, "ground_state": {"method": "r²SCAN", "program": "dft", "energy_above_hull_meV_per_atom": 10, "magnetic_order": "none"}, "run_times": {"this_property": ["The learned potential PET-OMat, first guess at the structure, which DFT may not use (8 atoms): 11 s on 4 vCPUs (AMD EPYC).", "The learned potential PET-OMat, screening and relaxations of candidate slabs, 3 runs (at most 128 atoms): from 28 s (1 face) to 4.4 min (13 faces) on 16 vCPUs, summing to 5.3 min.", "r²SCAN relaxation in a fixed cell, 6 runs (cell with vacuum): from 13 s (24 atoms, 9 k-points, 4 steps) to 59 s (72 atoms, 6 k-points, 5 steps) on 16 vCPUs (AMD EPYC), summing to 2.7 min.", "r²SCAN single point, 4 runs (cell with vacuum): from 16 s (40 atoms, 9 k-points) to 53 s (72 atoms, 8 k-points) on 16 vCPUs (AMD EPYC), summing to 1.9 min.", "r²SCAN single point, 9 runs: from 10 s (8 atoms, 63 k-points) to 55 s (32 atoms, 16 k-points, cell with vacuum) on 4 vCPUs (AMD EPYC), summing to 4.1 min.", "r²SCAN single point with band energies, 3 runs (cell with vacuum): from 38 s (40 atoms, 9 k-points, bands at 13 k-points) to 2.3 min (72 atoms, 8 k-points, bands at 18 k-points) on 16 vCPUs (AMD EPYC), summing to 3.6 min.", "r²SCAN single point with band energies (8 atoms, 75 k-points, bands at 1 k-point): 7 s on 4 vCPUs (AMD EPYC).", "HSE06 single point, 4 runs: from 12 s (8 atoms, 75 k-points) to 98 s (48 atoms, 3 k-points, cell with vacuum) on 16 vCPUs (AMD EPYC), summing to 2.9 min.", "Together these used 4.7 vCPU-hours.", "These runs were for 3 cuts of its faces together."]}}